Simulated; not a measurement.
{"material": "amorphous Si₈₉P₁₁ oxide", "family": "silicate glasses and oxynitrides", "design": {"base": "Si", "second": "P", "second_percent": 11, "third": null, "third_percent": 0, "fourth": null, "fourth_percent": 0, "nitrogen": 0}, "nominal_atomic_percent": {"O": 67.27, "P": 3.6, "Si": 29.13}, "method": "One cell of this glass, which learned potentials quenched from the melt and DFT then relaxed. One cell's values scatter about the glass's. Springs kept the hot anions from pairing. So fast a quench leaves more disorder than a real glass has, and the composition may really crystallise or unmix. VASP then calculated the cells in r²SCAN+rVV10 at one k-point, without spin. A cell counts as relaxed if no force is over 0.15 eV/Å. A learned potential proposes how the ions follow a strain or a field, and directions in which it slides are pinned. That can leave one cell's modulus a fifth too high. The moduli are Voigt's averages, an upper bound. Neighbours are counted within 1.32 times the cation's usual distance to its three nearest anions, and their means are over the cations. The mean bond length averages each kind of bond's median. The formation energy is from the elements' crystals and molecules, whose runs had their own cutoff and k-meshes, with no correction. The electrons' responses are plain r²SCAN's. The spectrum is of independent electrons on a finer mesh, with the empty bands raised by HSE06's shift. Tauc's line is fitted where α is 30,000 to 200,000 per cm, and no gap is given where it ends well below the cells' lowest transitions. The index is at 633 nm, from ε∞ in a finite field, with that spectrum's dispersion.", "check_against_measurements": {"summary": "Against measurements on dense films and bulk glasses of oxides and oxynitrides, this method's mean error, and its root-mean-square error in a change, were: density 1% low and 5% (45 cases); Young's modulus 18% low and 21% (29 cases); index 1% high and 3% (34 cases); dielectric constant κ 3% low and 37% (76 cases); Tauc gap 13% low and 23% (31 cases, and 1 with no value). Over amorphous materials of all sorts, they were 1% high and 2% for 50 bond lengths, and 1% high and 13% for 53 coordination numbers. No formation energy or thermal conductivity was compared.", "properties": {"density": {"bar": "met", "least_change_taken_as_resolved": "12%"}, "Young's modulus": {"bar": "missed, with an error in a change of 21% (23% among films), against a bar of 11% and 64% for predicting no change", "least_change_taken_as_resolved": "26%"}, "refractive index": {"bar": "missed, with an error in a change of 4.1% among films, against a bar of 3.5% and 19% for predicting no change", "least_change_taken_as_resolved": "7%"}, "dielectric constant κ": {"bar": "missed, with an error in a change of 37% (45% among films), against a bar of 15% and 90% for predicting no change", "least_change_taken_as_resolved": "57%"}, "Tauc gap": {"bar": "missed, with an error in a change of 23%, against a bar of 9% and 39% for predicting no change", "least_change_taken_as_resolved": "26%"}, "mean bond length": {"bar": "missed, with an error in a change of 2.7% among films, against a bar of 2% and 22% for predicting no change", "least_change_taken_as_resolved": "4%"}, "mean coordination number": {"bar": "missed, with an error in a change of 13% (15% among films), against a bar of 10% and 69% for predicting no change", "least_change_taken_as_resolved": "17%"}}}, "atoms_in_the_cell": {"O": 68, "P": 4, "Si": 29}, "density_g_per_cm3": 2.453, "youngs_modulus_gpa": 82.624, "mean_coordination": 4.061, "mean_bond_length_angstrom": 1.612, "formation_energy_ev_per_atom": -2.896, "static_dielectric_constant": 4.418, "refractive_index": 1.507, "tauc_gap_ev": 8.209, "bulk_modulus_gpa": 40.707, "shear_modulus_gpa": 35.561, "electronic_dielectric_constant": 2.247, "hse06_gap_between_levels_at_gamma_ev": 6.221, "failures": [], "structure_from_the_learned_potential": {"cubic_cell_side_angstrom": 11.142, "positions_angstrom": {"O": [[8.553, 11.104, 6.75], [5.148, 1.451, 0.609], [5.872, 5.888, 4.45], [10.185, 5.882, 1.542], [0.348, 3.522, 0.168], [3.922, 1.15, 2.879], [0.453, 4.186, 2.555], [7.619, 1.801, 5.288], [10.54, 9.543, 4.794], [8.058, 4.099, 4.287], [2.416, 2.528, 1.349], [4.026, 4.734, 5.991], [1.481, 5.684, 4.313], [2.325, 2.357, 9.94], [4.526, 3.77, 10.59], [6.92, 3.44, 0.664], [9.356, 4.646, 10.888], [1.935, 9.341, 4.784], [8.673, 8.856, 7.98], [4.49, 11.052, 9.132], [7.66, 6.239, 2.469], [9.813, 7.569, 3.338], [0.054, 1.942, 7.36], [2.644, 3.612, 3.638], [0.305, 4.353, 6.261], [2.504, 5.59, 2.048], [9.315, 0.102, 9.229], [1.348, 9.467, 1.01], [1.987, 6.185, 6.848], [7.919, 4.356, 8.925], [9.995, 10.203, 1.249], [10.869, 6.996, 5.7], [9.374, 3.241, 1.835], [5.715, 3.219, 4.591], [6.478, 4.528, 6.715], [0.676, 11.011, 2.962], [7.229, 2.124, 2.894], [9.03, 3.684, 6.739], [0.689, 0.854, 0.429], [4.042, 7.74, 5.53], [5.062, 6.451, 2.008], [0.928, 0.472, 5.476], [5.992, 0.606, 7.017], [10.924, 10.372, 7.497], [6.333, 8.287, 3.433], [3.804, 9.212, 7.541], [5.971, 10.686, 2.327], [3.058, 4.39, 8.463], [4.363, 6.613, 7.843], [6.282, 8.174, 7.006], [4.413, 9.919, 4.216], [8.005, 10.087, 10.887], [3.244, 7.727, 0.536], [6.88, 10.488, 4.822], [8.187, 1.127, 0.721], [8.467, 8.102, 5.491], [3.787, 10.349, 0.935], [6.816, 0.97, 9.513], [4.693, 3.557, 2.054], [8.645, 8.108, 1.048], [4.677, 2.339, 8.468], [10.446, 4.026, 8.761], [2.151, 0.167, 7.842], [8.989, 2.328, 9.91], [3.138, 7.857, 3.115], [2.563, 9.514, 9.84], [8.255, 6.318, 7.312], [10.188, 8.781, 10.291]], "P": [[1.713, 4.762, 3.107], [7.242, 2.887, 4.252], [9.256, 9.263, 0.168], [9.171, 3.783, 9.668]], "Si": [[5.946, 9.829, 3.697], [6.256, 6.702, 3.097], [9.082, 6.912, 2.067], [1.392, 2.3, 0.145], [9.94, 8.049, 4.845], [0.39, 10.704, 1.387], [10.558, 3.418, 7.229], [3.365, 8.724, 4.443], [8.0, 2.514, 1.477], [3.191, 10.288, 8.576], [4.671, 7.973, 7.012], [3.625, 3.179, 9.37], [7.225, 0.388, 5.995], [3.525, 6.908, 1.896], [3.367, 5.455, 7.3], [0.808, 5.821, 5.821], [9.364, 10.327, 7.93], [0.734, 10.382, 4.454], [5.53, 4.641, 5.411], [7.937, 4.743, 7.328], [5.546, 0.966, 8.542], [8.198, 0.606, 10.307], [4.706, 0.306, 1.675], [2.759, 9.271, 0.277], [7.889, 7.862, 6.983], [3.446, 2.657, 2.548], [0.734, 0.47, 7.087], [5.354, 3.081, 0.645], [10.39, 4.308, 1.131]]}}, "structure_relaxed_by_dft": {"cubic_cell_side_angstrom": 11.11, "positions_angstrom": {"O": [[8.553, 11.067, 6.728], [5.125, 1.443, 0.595], [5.861, 5.87, 4.439], [10.194, 5.871, 1.549], [0.354, 3.508, 0.17], [3.93, 1.133, 2.888], [0.456, 4.154, 2.561], [7.592, 1.805, 5.289], [10.496, 9.544, 4.783], [8.04, 4.085, 4.284], [2.399, 2.488, 1.364], [3.988, 4.73, 5.97], [1.473, 5.666, 4.299], [2.324, 2.329, 9.914], [4.504, 3.767, 10.556], [6.906, 3.428, 0.663], [9.331, 4.647, 10.874], [1.927, 9.32, 4.76], [8.655, 8.828, 7.963], [4.489, 11.018, 9.125], [7.651, 6.205, 2.44], [9.767, 7.605, 3.289], [0.055, 1.943, 7.356], [2.64, 3.594, 3.645], [0.285, 4.354, 6.242], [2.493, 5.554, 2.04], [9.311, 0.131, 9.196], [1.327, 9.413, 1.018], [1.962, 6.194, 6.835], [7.88, 4.337, 8.924], [9.948, 10.155, 1.251], [10.823, 6.994, 5.655], [9.352, 3.224, 1.844], [5.692, 3.209, 4.585], [6.434, 4.518, 6.716], [0.67, 10.998, 2.948], [7.199, 2.118, 2.9], [8.982, 3.658, 6.736], [0.672, 0.832, 0.409], [4.026, 7.71, 5.517], [5.051, 6.411, 1.994], [0.934, 0.491, 5.461], [5.983, 0.577, 6.997], [10.92, 10.332, 7.478], [6.338, 8.252, 3.41], [3.792, 9.196, 7.516], [5.97, 10.639, 2.294], [3.021, 4.371, 8.433], [4.345, 6.593, 7.835], [6.265, 8.154, 6.991], [4.416, 9.88, 4.193], [7.989, 10.062, 10.825], [3.234, 7.687, 0.52], [6.881, 10.457, 4.794], [8.165, 1.11, 0.734], [8.428, 8.082, 5.467], [3.753, 10.313, 0.942], [6.808, 0.999, 9.479], [4.676, 3.547, 2.05], [8.63, 8.056, 0.973], [4.662, 2.335, 8.427], [10.401, 4.025, 8.746], [2.164, 0.193, 7.824], [8.968, 2.334, 9.923], [3.128, 7.823, 3.1], [2.541, 9.495, 9.812], [8.236, 6.296, 7.295], [10.182, 8.806, 10.228]], "P": [[1.711, 4.737, 3.107], [7.217, 2.882, 4.252], [9.232, 9.242, 0.142], [9.139, 3.784, 9.66]], "Si": [[5.951, 9.792, 3.672], [6.249, 6.668, 3.079], [9.063, 6.894, 2.034], [1.388, 2.276, 0.146], [9.896, 8.051, 4.808], [0.377, 10.662, 1.382], [10.518, 3.413, 7.215], [3.357, 8.695, 4.426], [7.976, 2.499, 1.487], [3.187, 10.267, 8.556], [4.655, 7.95, 6.997], [3.608, 3.168, 9.334], [7.221, 0.378, 5.977], [3.513, 6.87, 1.883], [3.335, 5.45, 7.284], [0.792, 5.821, 5.803], [9.362, 10.292, 7.917], [0.731, 10.369, 4.441], [5.496, 4.632, 5.402], [7.896, 4.726, 7.323], [5.535, 0.965, 8.514], [8.188, 0.632, 10.272], [4.693, 0.295, 1.665], [2.737, 9.228, 0.276], [7.867, 7.839, 6.963], [3.439, 2.635, 2.554], [0.745, 0.479, 7.073], [5.335, 3.074, 0.639], [10.375, 4.29, 1.146]]}}, "run_times": ["melt and quench on the learned potential PET-MAD-S 1.6 (with VASP's single points, to correct its pressure), 6 runs (97 to 101 atoms): 4,545 to 5,515 s each on 4 vCPUs (AMD EPYC).", "r²SCAN+rVV10 relaxation in VASP, 6 runs (97 to 101 atoms): 216 to 509 s each on 16 vCPUs (AMD EPYC, Intel Xeon).", "r²SCAN response to a field in VASP, 4 runs (97 to 101 atoms): 629 to 1,829 s each on 16 vCPUs (AMD EPYC, Intel Xeon).", "r²SCAN response to a field in VASP (again, by damped steps, as the Born charges had missed their sum rule), 3 runs (97 to 101 atoms): 1,361 to 2,145 s each on 16 vCPUs (AMD EPYC).", "r²SCAN+rVV10 force constants in VASP, 4 runs (97 to 101 atoms): 433 to 682 s each on 16 vCPUs (AMD EPYC).", "r²SCAN+rVV10 elastic constants in VASP, 6 runs (97 to 101 atoms): 547 to 1,135 s each on 16 vCPUs (AMD EPYC, Intel Xeon).", "HSE06 levels in VASP, 4 runs (97 to 101 atoms): 145 to 204 s each on 16 vCPUs (AMD EPYC).", "r²SCAN optical spectrum in VASP, 4 runs (97 to 101 atoms): 343 to 738 s each on 16 vCPUs (AMD EPYC, Intel Xeon)."]}